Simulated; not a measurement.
{"formula": "Cs3Dy2TmSe6", "space_group": "C2/m", "property": "relaxed structure and formation energy", "method": {"name": "r²SCAN+rVV10", "program": "our DFT code"}, "notes": ["A learned potential took the relaxation's first steps, and DFT finished it. No distortion of lower symmetry was looked for, except any that an order of spins or orbitals brings, so the crystal may be unstable against one.", "The hull is built from a list of measured and predicted phases of these elements, in the same method. Most of those were relaxed by a learned potential and then loosely by DFT, which in a few left the potential's cell as it was.", "A label such as Cs1 counts that element's sites, in the structure's order.", "The formation energy is relative to bcc Cs, hcp Dy (taken without spin, though weak 5d moments would lower that metal by about 20 meV per atom in r²SCAN with 4f frozen), hcp Tm (taken without spin, though weak 5d moments would lower that metal by about 25 meV per atom in r²SCAN with 4f frozen) and trigonal Se.", "Our list of phases has no other structure of this formula, so none was compared.", "Dy and Tm are calculated as trivalent, with their 4f electrons held in the core, so those moments and levels are left out. Their PAW files are pslibrary's, regenerated with an added f projector that was set by agreement with VASP.", "Holding 4f in the core leaves false steps in formation energy from one lanthanide to the next. The energy above the hull mostly cancels these steps. A frozen 4f shell overstates the lanthanides' contraction. In our r²SCAN tests against measured cells, insulators' volumes were typically 2% too large with Pr or Nd and 1 to 2% too small with Dy to Tm, against 0.5% too large with Y, La or Lu. Tm's empty 4f level may really lie below the conduction band, and narrow the gap.", "The gap in r²SCAN+rVV10 is usually too narrow, unless a real 4f level lies inside it."], "values": {"formation_energy_eV_per_atom": -2.038, "energy_above_hull_meV_per_atom": 2, "band_gap_eV": 2.09, "gap_is_direct": false, "least_direct_gap_eV": 2.53, "density_g_per_cm3": 6.01, "volume_Å3_per_atom": 31.48, "magnetic_order_without_4f_moments": "none", "dimensions_of_bonding": 3, "is_polar": false, "nearest_neighbours_Å": {"Tm–Se": 2.85, "Dy–Se": 2.88, "Cs–Se": 3.55}, "neighbours": {"Cs1": "6 Se (4 at 3.55 and 2 at 3.57 Å)", "Cs2": "6 Se (4 at 3.55 and 2 at 3.57 Å)", "Dy": "6 Se at 2.88 Å [DySe₆ octahedron, angles 85 to 94°]", "Tm": "6 Se at 2.85 Å [TmSe₆ octahedron, angles 87 to 93°]", "Se1": "1 Tm at 2.85 Å, 2 Dy at 2.88 Å and 3 Cs (2 at 3.55 and 1 at 3.57 Å)", "Se2": "1 Tm at 2.85 Å, 2 Dy at 2.88 Å and 3 Cs (2 at 3.55 and 1 at 3.57 Å)"}, "lowest_mixture_of_other_formulas": [{"formula": "CsDySe2", "space_group": "P6_3/mmc", "share_of_atoms": 0.667, "formation_energy_eV_per_atom": -2.046, "structure_is_by_analogy": true}, {"formula": "CsTmSe2", "space_group": "R-3m", "share_of_atoms": 0.333, "formation_energy_eV_per_atom": -2.029, "structure_is_by_analogy": true}], "energy_above_that_mixture_meV_per_atom": 2}, "structure": {"cell": {"a": 7.246, "b": 12.552, "c": 8.651, "beta": 106.21}, "sites": [["Cs", "2a", 0, 0, 0], ["Cs", "4g", 0, 0.3324, 0], ["Dy", "4h", 0, 0.1666, 0.5], ["Tm", "2d", 0, 0.5, 0.5], ["Se", "4i", 0.2319, 0, 0.6861], ["Se", "8j", 0.2269, 0.3349, 0.6856]], "relaxed_in": "r²SCAN+rVV10", "before_relaxation": {"source": "a calculated one from the Alexandria database", "space_group": "C2/m", "cell": {"a": 7.362, "b": 12.751, "c": 8.721, "beta": 106.34}, "sites": [["Cs", "2a", 0, 0, 0], ["Cs", "4g", 0, 0.3324, 0], ["Dy", "4h", 0, 0.1666, 0.5], ["Tm", "2d", 0, 0.5, 0.5], ["Se", "4i", 0.2314, 0, 0.685], ["Se", "8j", 0.2267, 0.3349, 0.6846]]}}, "notes_on_the_results": {"notes": ["Through its 6 Se, Dy shares edges with 3 Dy and 3 Tm. Through its 6 Se, Tm shares edges with 6 Dy. That count leaves out Cs.", "No moments survive from a start with parallel spins.", "The band gap is indirect, from Γ to the zone-boundary point k = (0, 1, 0). The least direct gap lies at a point near k = (0.51, 0.3, −0.45). Here k is in the reciprocal axes of the conventional cell."], "on_the_method": {"known_error": "On compounds with a large volume per atom in our tests, it missed measured formation enthalpies by 0.06 eV per atom and volumes by 1.7% on average. Its competing phases and elements may have used any of our builds. Put on one zero, their energies agreed within 0.13 meV per atom in nine of ten, but about one magnetic run in fifty ended in another state."}}, "run_times": {"relaxation_and_ground_state": ["The learned potential PET-OMat, first guess at the structure, which DFT may not use (12 atoms): 7 s on 4 vCPUs (AMD EPYC).", "Our DFT code, r²SCAN+rVV10 single point (12 atoms, 24 k-points, spin-polarised): 24 s on 4 vCPUs (Intel Xeon).", "Our DFT code, r²SCAN+rVV10 single point (12 atoms, 100 k-points): 14 s on 16 vCPUs (Intel Xeon).", "Our DFT code, r²SCAN+rVV10 relaxation (12 atoms, 24 k-points, 5 steps): 10 s on 16 vCPUs (Intel Xeon).", "Our DFT code, r²SCAN+rVV10 single point with band energies, 3 runs (12 atoms, 30 k-points): from 11 s (bands at 77 k-points) to 16 s (bands at 61 k-points) on 16 vCPUs (Intel Xeon), summing to 40 s.", "Together these used 19 vCPU-minutes."]}}